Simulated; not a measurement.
{"formula": "CsLiPuCl6", "space_group": "P-31c", "property": "relaxed structure and formation energy", "method": {"name": "r²SCAN+rVV10", "program": "dft", "known_error": "On compounds of Pa to Cm in our tests, with or without rVV10, it missed over 50 measured formation enthalpies by 0.07 to 0.08 eV per atom and 147 volumes by 2.2% on average."}, "notes": ["A learned potential took the relaxation's first steps, and DFT finished it. No distortion of lower symmetry was looked for, except any that an order of spins or orbitals brings, so the crystal may be unstable against one.", "The values with spin–orbit coupling rest on a further run, with no atom moved and the spins started along c. All the others leave it out. With Pa to Cm we haven't tested the coupling's effect on the formation energy against measurement, and it can differ much between functionals and between programs.", "The hull is built from a list of measured and predicted phases of these elements, in the same method. Most of those were relaxed by a learned potential and then loosely by DFT, which in a few left the potential's cell as it was.", "In our tests the cohesive energies of Th to Cm missed by up to 1 eV per atom.", "The density takes Pu's mass number as 244.", "The formation energy is relative to bcc Cs, bcc Li, distorted δ-Pu (not its usual form, antiferromagnetic in r²SCAN+rVV10, unlike the real metal) and Cl₂ molecules.", "Our list of phases has no other structure of this formula, so none was compared.", "A partly filled 5f shell has several states in r²SCAN, and a calculation can end in one that is up to 0.1 eV per atom above the lowest, with another gap and another ranking of the magnetic orders.", "The moments on plutonium are the spins alone, without the orbital moment, which opposes the spin and is usually as large or larger. The real moments on plutonium, and their order, may be quite different, or they may vanish.", "Plutonium has no stable isotope, so this crystal is radioactive.", "With spin–orbit coupling a gap in r²SCAN+rVV10 is usually too narrow, so it needn't be nearer the real one than the gap without.", "r²SCAN+rVV10 can choose the wrong magnetic order, or give one to a crystal that really has none."], "caution": "Some of these results are doubtful; see the notes after them.", "values": {"formation_energy_eV_per_atom": -2.202, "energy_above_hull_meV_per_atom": 45, "cohesive_energy_eV_per_atom": 3.76, "band_gap_eV": 1.2, "gap_is_direct": false, "least_direct_gap_eV": 1.25, "density_g_per_cm3": 3.32, "volume_Å3_per_atom": 33.16, "magnetic_order": "ferromagnetic", "kind_of_order_is_decided_in_this_method": false, "net_moment_μB_per_formula_unit": 4.0, "formation_energy_with_spin_orbit_eV_per_atom": -2.214, "band_gap_with_spin_orbit_eV": 1.08, "dimensions_of_bonding": 3, "is_polar": false, "nearest_neighbours_Å": {"Li–Cl": 2.56, "Pu–Cl": 2.6, "Cs–Cl": 3.42}, "neighbours": {"Cs": "6 Cl at 3.42 Å [CsCl₆ octahedron, angles 76 to 104°]", "Li": "6 Cl at 2.56 Å [LiCl₆ octahedron, angles 84 to 96°]", "Pu": "6 Cl at 2.60 Å [PuCl₆ octahedron, angles 83 to 96°]", "Cl": "1 Li at 2.56 Å, 1 Pu at 2.60 Å and 1 Cs at 3.42 Å"}, "shortest_distances_of_other_pairs_Å": {"Li–Pu": 3.85}, "lowest_mixture_of_other_formulas": [{"formula": "Cs2PuCl6", "space_group": "P-3m1", "share_of_atoms": 0.5, "formation_energy_eV_per_atom": -2.354, "structure_is_from": "the Materials Project"}, {"formula": "PuCl4", "space_group": "C2/c", "share_of_atoms": 0.278, "formation_energy_eV_per_atom": -2.151, "structure_is_by_analogy": true}, {"formula": "LiCl", "space_group": "Fm-3m", "share_of_atoms": 0.222, "formation_energy_eV_per_atom": -2.126, "structure_is_from": "the Materials Project"}], "energy_above_that_mixture_meV_per_atom": 45}, "structure": {"cell": {"a": 6.673, "c": 15.479}, "sites": [["Cs", "2b", 0, 0, 0], ["Li", "2c", "1/3", "2/3", 0.25], ["Pu", "2d", "2/3", "1/3", 0.25], ["Cl", "12i", -0.0045, 0.3641, 0.655]], "relaxed_in": "r²SCAN+rVV10", "before_relaxation": {"source": "a calculated one from the Alexandria database", "space_group": "P-31c", "cell": {"a": 6.826, "c": 15.691}, "sites": [["Cs", "2b", 0, 0, 0], ["Li", "2c", "1/3", "2/3", 0.25], ["Pu", "2d", "2/3", "1/3", 0.25], ["Cl", "12i", 0.0026, 0.3725, 0.6553]]}}, "notes_on_the_results": {"notes": ["Through its 6 Cl, Li shares edges with 3 Pu. Through its 6 Cl, Pu shares edges with 3 Li. That count leaves out Cs.", "The magnetic order is undecided, since the lowest states are too close to rank with confidence.", "A distortion to a lower symmetry strains the crystal by up to 1.4% and shifts atoms by up to 0.06 Å, which is averaged out in the structure that is given.", "The band gap is indirect, from Γ to M. Both edges of the gap belong to the majority spin. The least direct gap within one spin lies at Γ. r²SCAN puts the filled 5f levels of plutonium too high and the empty ones too low, so the real gap may be much wider than r²SCAN's, as it was by 1.5 to 2 eV in our tests of three dioxides."]}, "run_times": {"relaxation_and_ground_state": ["The learned potential PET-OMat, first guess at the structure, which DFT may not use (18 atoms): 9 s on 4 vCPUs (AMD EPYC).", "r²SCAN+rVV10 single point, 16 runs (spin-polarised): from 35 s (18 atoms, 32 k-points, light settings) to 8.3 min (36 atoms, 36 k-points) on 16 vCPUs (Intel Xeon), summing to 46 min.", "r²SCAN+rVV10 relaxation, 2 runs (spin-polarised): 2.7 min (18 atoms, 48 k-points, 5 steps) and 11 min (36 atoms, 8 k-points, 9 steps) on 16 vCPUs (Intel Xeon).", "r²SCAN+rVV10 single point with band energies, 3 runs (18 atoms, spin-polarised): from 52 s (12 k-points, bands at 15 k-points) to 4.6 min (75 k-points, bands at 15 k-points) on 16 vCPUs (Intel Xeon), summing to 7.1 min.", "r²SCAN+rVV10+SOC single point with band energies, 2 runs (18 atoms, 12 k-points): 30 min (bands at 15 k-points) and 42 min (with a search for the band edges over many further k-points) on 16 vCPUs (Intel Xeon).", "Together these used 37 vCPU-hours."]}}